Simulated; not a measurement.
{"formula": "Ga2V3O8", "space_group": "C2/c", "property": "magnetic ground state among collinear orders", "method": {"name": "r²SCAN+U (U = 1 eV on V)", "program": "dft", "known_error": "On oxides and halides with a U in our tests, it told rightly whether a magnet has a net moment or is an antiferromagnet in 158 of 184, missed measured ordered moments by 0.3 μB on average, and gave an order to 10 of 11 that really have none. Its competing phases and elements may have used any of our builds. Put on one zero, their energies agreed within 0.13 meV per atom in nine of ten, but about one magnetic run in fifty ended in another state."}, "notes": ["The moments are spins alone, and a site's is that within a sphere whose radius is about 0.4 of its atom's shortest bond.", "A label such as V1 counts that element's sites, in the structure's order.", "In our tests on oxides, the gap in r²SCAN with a U missed measured ones by 0.5 eV on average, and was about as often too wide as too narrow.", "With a U, an order of the d orbitals can distort a crystal far more than it really does."], "caution": "Some of these results are doubtful; see the notes after them.", "structure": {"cell": {"a": 5.902, "b": 11.497, "c": 8.255, "beta": 90.3}, "sites": [["Ga", "8f", 0.2472, 0.129, 0.3867], ["V", "4c", 0.25, 0.25, 0], ["V", "4e", 0, 0.3897, 0.25], ["V", "4e", 0, 0.8833, 0.25], ["O", "8f", 0.002, 0.3659, 0.4753], ["O", "8f", 0.0062, 0.1333, 0.9864], ["O", "8f", 0.24, 0.4974, 0.2397], ["O", "8f", 0.2488, 0.2582, 0.2464]], "relaxed_in": "r²SCAN+U (U = 1 eV on V)", "starting_structure": "a calculated one from the Alexandria database"}, "values": {"magnetic_order": "ferrimagnetic", "kind_of_order_is_decided_in_this_method": false, "net_moment_μB_per_formula_unit": 1.0, "magnetisation_T": 0.083, "site_moments_μB": {"V1": 1.48, "V2": 0.82, "V3": -1.48, "O1": -0.03}, "list_of_orders_from_another_structure_or_filling": [{"order": "spins opposed in 2/3 of the V–V pairs at 2.98 Å, all at 4.84 Å, half at 4.86 Å, all at 5.07 Å and 1/3 at 5.16 Å", "energy_meV_per_magnetic_atom": -0.6}, {"order": "parallel spins", "energy_meV_per_magnetic_atom": 0}, {"order": "spins opposed in 2/3 of the V–V pairs at 2.98 Å, all at 4.84 Å, half at 4.86 Å, all at 5.07 Å and 2/3 at 5.16 Å", "energy_meV_per_magnetic_atom": 0.5}, {"order": "spins opposed in 2/3 of the V–V pairs at 2.98 Å, none at 4.84 Å, half at 4.86 Å, all at 5.07 Å and 1/3 at 5.16 Å", "energy_meV_per_magnetic_atom": 0.7}, {"order": "the ground state's order (spins opposed in 2/3 of the V–V pairs at 2.98 Å, none at 4.84 Å, half at 4.86 Å, none at 5.07 Å and 2/3 at 5.16 Å)", "energy_meV_per_magnetic_atom": 1.2}]}, "ground_state": {"method": "r²SCAN+U", "program": "dft", "energy_above_hull_meV_per_atom": 27}, "notes_on_the_results": {"notes": ["By their coarse meshes of k-points, the list's energies can be several meV off.", "The runs in the list of orders had another structure, spin state or filling of the orbitals than the ground state, so their energies don't measure the coupling of its spins.", "In r²SCAN the crystal comes out antiferromagnetic instead.", "The crystal's relaxation began in space group Cmce with 26 atoms in the primitive cell, and didn't keep that symmetry.", "The magnetic order is undecided, since the lowest states are too close to rank with confidence. One of them has opposed spins and no net moment, and the values are for another. Spins are opposed in all of the V2–V3 pairs at 2.95 Å and in all of the V1–V3 pairs at 2.96 Å.", "No state is clearly lower than this one, of those found from 20 collinear starts. The list's distances and energies, per V, are from rougher runs with fewer k-points, on the structure to which parallel spins first relaxed. With the two compared states relaxed and with the full k-points, this state lies 22 meV per V below parallel spins. The order that is lowest in the list ends 2.8 meV per V above this one. The gap depends on the order: in r²SCAN+U and on the same k-points, another state, with opposed spins and no net moment, has a gap that is 0.11 eV wider. The list leaves out further states, from +1.4 up.", "This order ends lower than in the list, after a relaxation that shifts atoms by up to 0.07 Å.", "Parallel spins gain 28 meV per V by a distortion that changes the crystal's symmetry, to which an opposed order led, and the comparison allows for that.", "The electrons with a U may settle in several states, and this is the lowest that a search found in this cell. The orbitals with a U have less symmetry than the starting structure, and the atoms were free to follow."]}}